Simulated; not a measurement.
{"formula": "C24H24CuN6O14S2", "space_group": "P-1", "property": "electric field gradients and quadrupole couplings", "method": {"name": "r²SCAN+rVV10", "program": "dft", "known_error": "In our tests on 74 crystals, none a known magnet or with a U, 83 quadrupole couplings lay typically 10% from the measured ones, but small ones can be far off, and in four salts with nearly degenerate d orbitals Fe's Mössbauer splittings were mostly 1.6 to 3 times too large."}, "notes": ["The gradients are for atoms at rest. Vzz is the tensor's principal value of largest size. A coupling is the size of eQVzz/h, for the isotope's tabulated quadrupole moment Q (Stone, IAEA, INDC(NDS)-0833, 2021). A site's number counts its element's sites in the structure's order.", "The gradients are those of the magnetic state, whose order, uneven filling of the orbitals or slight distortion can give a site a gradient or an asymmetry that the structure's symmetry forbids. Where it makes a site's atoms differ, the largest is given. An NQR line leaves out the hyperfine field of that order, which would split it.", "Our tests had no ²H, and no ¹⁴N in a molecule. Where water or a CH₃, NH₃ or NH₄ group turns, a measured coupling is an average, and can be far smaller.", "The remaining notes are on the crystal's structure and ground state.", "r²SCAN binds monovalent Cu in oxides too weakly against divalent Cu and the metal, by about 0.1 eV for each Cu atom in our test against measurement. So it makes Cu₂O unstable against CuO and Cu, though the real one is stable.", "Without a U, the gap in r²SCAN+rVV10 of a compound with moments on an open d shell can be several times too narrow.", "r²SCAN+rVV10 can choose the wrong magnetic order, or give one to a crystal that really has none."], "caution": "Some of these results are doubtful; see the notes after them.", "values": {"sites": {"N1": {"Vzz_1e21_V_per_m2": -8.58, "asymmetry": 0.59, "isotope": "14N", "quadrupole_coupling_size_MHz": 4.24, "highest_NQR_line_MHz": 3.8}, "N2": {"Vzz_1e21_V_per_m2": 7.4, "asymmetry": 0.14, "isotope": "14N", "quadrupole_coupling_size_MHz": 3.66, "highest_NQR_line_MHz": 2.87}, "N3": {"Vzz_1e21_V_per_m2": -7.59, "asymmetry": 0.5, "isotope": "14N", "quadrupole_coupling_size_MHz": 3.75, "highest_NQR_line_MHz": 3.28}, "H1": {"Vzz_1e21_V_per_m2": 2.82, "asymmetry": 0.02, "isotope": "2H", "quadrupole_coupling_size_MHz": 0.195, "highest_NQR_line_MHz": 0.147}, "H2": {"Vzz_1e21_V_per_m2": 3.77, "asymmetry": 0.11, "isotope": "2H", "quadrupole_coupling_size_MHz": 0.26, "highest_NQR_line_MHz": 0.203}, "H3": {"Vzz_1e21_V_per_m2": 2.14, "asymmetry": 0.17, "isotope": "2H", "quadrupole_coupling_size_MHz": 0.148, "highest_NQR_line_MHz": 0.117}, "H4": {"Vzz_1e21_V_per_m2": 3.93, "asymmetry": 0.12, "isotope": "2H", "quadrupole_coupling_size_MHz": 0.272, "highest_NQR_line_MHz": 0.212}, "H5": {"Vzz_1e21_V_per_m2": 2.67, "asymmetry": 0.04, "isotope": "2H", "quadrupole_coupling_size_MHz": 0.184, "highest_NQR_line_MHz": 0.14}, "H6": {"Vzz_1e21_V_per_m2": 2.73, "asymmetry": 0.22, "isotope": "2H", "quadrupole_coupling_size_MHz": 0.189, "highest_NQR_line_MHz": 0.152}, "H7": {"Vzz_1e21_V_per_m2": 1.83, "asymmetry": 0.18, "isotope": "2H", "quadrupole_coupling_size_MHz": 0.126, "highest_NQR_line_MHz": 0.1}, "H8": {"Vzz_1e21_V_per_m2": 2.76, "asymmetry": 0.05, "isotope": "2H", "quadrupole_coupling_size_MHz": 0.191, "highest_NQR_line_MHz": 0.145}, "H9": {"Vzz_1e21_V_per_m2": 2.87, "asymmetry": 0.03, "isotope": "2H", "quadrupole_coupling_size_MHz": 0.199, "highest_NQR_line_MHz": 0.15}, "H10": {"Vzz_1e21_V_per_m2": 2.83, "asymmetry": 0.04, "isotope": "2H", "quadrupole_coupling_size_MHz": 0.196, "highest_NQR_line_MHz": 0.148}, "H11": {"Vzz_1e21_V_per_m2": 3.28, "asymmetry": 0.2, "isotope": "2H", "quadrupole_coupling_size_MHz": 0.227, "highest_NQR_line_MHz": 0.181}, "H12": {"Vzz_1e21_V_per_m2": 2.76, "asymmetry": 0.04, "isotope": "2H", "quadrupole_coupling_size_MHz": 0.191, "highest_NQR_line_MHz": 0.145}, "Cu": {"Vzz_1e21_V_per_m2": 4.9, "asymmetry": 0.88, "Vzz_axis": "towards a neighbouring O", "isotope": "63Cu", "quadrupole_coupling_size_MHz": 26.1, "highest_NQR_line_MHz": 14.6}, "C1": {"Vzz_1e21_V_per_m2": 3.72, "asymmetry": 0.77}, "C2": {"Vzz_1e21_V_per_m2": 4.12, "asymmetry": 0.11}, "C3": {"Vzz_1e21_V_per_m2": 3.53, "asymmetry": 0.3}, "C4": {"Vzz_1e21_V_per_m2": 2.07, "asymmetry": 0.64}, "C5": {"Vzz_1e21_V_per_m2": 2.41, "asymmetry": 0.43}, "C6": {"Vzz_1e21_V_per_m2": 3.94, "asymmetry": 0.09}, "C7": {"Vzz_1e21_V_per_m2": -2.48, "asymmetry": 0.29}, "C8": {"Vzz_1e21_V_per_m2": -1.51, "asymmetry": 0.69}, "C9": {"Vzz_1e21_V_per_m2": 4.09, "asymmetry": 0.14}, "C10": {"Vzz_1e21_V_per_m2": 1.46, "asymmetry": 0.44}, "C11": {"Vzz_1e21_V_per_m2": 2.14, "asymmetry": 0.63}, "C12": {"Vzz_1e21_V_per_m2": 3.64, "asymmetry": 0.73}, "O1": {"Vzz_1e21_V_per_m2": -13.0, "asymmetry": 0.37, "isotope": "17O", "quadrupole_coupling_size_MHz": 8.08, "highest_NQR_line_MHz": 2.36}, "O2": {"Vzz_1e21_V_per_m2": 9.28, "asymmetry": 0.92, "isotope": "17O", "quadrupole_coupling_size_MHz": 5.75, "highest_NQR_line_MHz": 1.54}, "O3": {"Vzz_1e21_V_per_m2": 12.3, "asymmetry": 0.19, "isotope": "17O", "quadrupole_coupling_size_MHz": 7.63, "highest_NQR_line_MHz": 2.27}, "O4": {"Vzz_1e21_V_per_m2": -14.3, "asymmetry": 0.79, "isotope": "17O", "quadrupole_coupling_size_MHz": 8.86, "highest_NQR_line_MHz": 2.43}, "O5": {"Vzz_1e21_V_per_m2": -12.2, "asymmetry": 0.7, "isotope": "17O", "quadrupole_coupling_size_MHz": 7.57, "highest_NQR_line_MHz": 2.1}, "O6": {"Vzz_1e21_V_per_m2": 12.6, "asymmetry": 0.4, "isotope": "17O", "quadrupole_coupling_size_MHz": 7.78, "highest_NQR_line_MHz": 2.26}, "O7": {"Vzz_1e21_V_per_m2": -14.0, "asymmetry": 0.25, "isotope": "17O", "quadrupole_coupling_size_MHz": 8.64, "highest_NQR_line_MHz": 2.56}, "S": {"Vzz_1e21_V_per_m2": 17.0, "asymmetry": 0.84, "isotope": "33S", "quadrupole_coupling_size_MHz": 28.6, "highest_NQR_line_MHz": 15.9}}}, "structure": {"cell": {"a": 8.225, "b": 8.733, "c": 11.489, "alpha": 112.67, "beta": 89.15, "gamma": 110.64}, "sites": [["N", "2i", 0.1951, 0.7782, 0.9102], ["N", "2i", 0.1964, 0.9429, 0.9312], ["N", "2i", 0.3579, 0.2072, 0.9053], ["H", "2i", 0.0091, 0.8014, 0.2963], ["H", "2i", 0.0352, 0.3624, 0.0437], ["H", "2i", 0.0759, 0.6018, 0.5985], ["H", "2i", 0.2187, 0.4916, 0.1203], ["H", "2i", 0.268, 0.4991, 0.8649], ["H", "2i", 0.2718, 0.2673, 0.9466], ["H", "2i", 0.2855, 0.4247, 0.3273], ["H", "2i", 0.3191, 0.5013, 0.7142], ["H", "2i", 0.3552, 0.011, 0.6434], ["H", "2i", 0.41, 0.327, 0.4285], ["H", "2i", 0.4487, 0.2629, 0.8577], ["H", "2i", 0.4896, 0.6023, 0.8444], ["Cu", "1a", 0, 0, 0], ["C", "2i", 0.0839, 0.7203, 0.4869], ["C", "2i", 0.1154, 0.9105, 0.3673], ["C", "2i", 0.1438, 0.0898, 0.2368], ["C", "2i", 0.1705, 0.8913, 0.4734], ["C", "2i", 0.1985, 0.0696, 0.3524], ["C", "2i", 0.3109, 0.0285, 0.563], ["C", "2i", 0.3255, 0.7475, 0.8556], ["C", "2i", 0.3298, 0.0419, 0.8928], ["C", "2i", 0.3408, 0.2052, 0.4411], ["C", "2i", 0.3531, 0.5772, 0.8174], ["C", "2i", 0.3985, 0.1848, 0.5456], ["C", "2i", 0.4476, 0.6706, 0.3614], ["O", "2i", 0.0156, 0.4149, 0.6019], ["O", "2i", 0.0419, 0.948, 0.1479], ["O", "2i", 0.1246, 0.7265, 0.5988], ["O", "2i", 0.1585, 0.4121, 0.0346], ["O", "2i", 0.2021, 0.2388, 0.2287], ["O", "2i", 0.3623, 0.5448, 0.4], ["O", "2i", 0.4066, 0.6698, 0.2587], ["S", "2i", 0.4682, 0.9294, 0.8279]], "relaxed_in": "r²SCAN+rVV10", "starting_structure": "a measured one from the Crystallography Open Database"}, "ground_state": {"method": "r²SCAN+rVV10", "program": "dft", "energy_above_hull_meV_per_atom": 199, "magnetic_order": "ferromagnetic", "kind_of_order_is_decided_in_this_method": false}, "notes_on_the_results": {"notes": ["By Löwdin's projections, Cu's d orbitals hold 9.32 electrons, and dxy + dx²−y² − (dxz + dyz)/2 − dz² is +0.25, with z along the axis of Vzz. These counts move charge from anions to cations, so they compare only between sites with like neighbours, and to about 0.03 electron. A positive imbalance makes Vzz more positive, but uneven p orbitals, which aren't counted, often outweigh it.", "Where the asymmetry is near 1, Vzz's sign and axis say little.", "The remaining notes are on the crystal's structure and ground state.", "Its volume ends 5% smaller than in the measured structure from which it began. The calculation leaves out thermal and zero-point expansion.", "The magnetic order is undecided, since the lowest states are too close to rank with confidence. The spins lie 8.2 Å or more apart and hardly couple, so they would be paramagnetic at all but the lowest temperatures."]}, "run_times": {"this_property": ["r²SCAN+rVV10 single point with electric field gradients (71 atoms, 72 k-points, spin-polarised): 4.2 min on 16 vCPUs (Intel Xeon).", "r²SCAN+rVV10 single point (71 atoms, 72 k-points, spin-polarised): 6.0 min on 16 vCPUs (Intel Xeon).", "Together these used 2.7 vCPU-hours."]}}